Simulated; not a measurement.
{"property": "binding of a point defect to a dislocation", "host": "AlN", "host_structure": "wurtzite", "dislocation": "threading edge (a-type) dislocation", "burgers_vector": "1/3⟨11-20⟩, 3.11 Å long", "line": "[0001]", "glide_plane": "{1-100}", "form": "4 ring (rings as seen along the line)", "defect": "N vacancy", "series": ["Substitutes for N, and its vacancy, at the threading edge (a-type) dislocation (4 ring) in AlN, by defect", "N vacancy at the dislocations of AlN, by dislocation"], "definition": "The defect's energy in the perfect crystal less that at its best place found at the core, each over the same cell without it, so that a positive value means attraction. The defect is defined by the atoms added and removed, and may take any shape. The main value has the Fermi level at the middle of each method's own gap, and on each side the charge that HSE06 makes stable there, among those found. The cores' own bands keep their filling.", "cell": "A periodic cell of 680 atoms, 10.0 Å long along the line, has two straight dislocations of opposite sign. Each lies 18 Å from the nearest other, and the cell was strained to cancel its mean stress, except along the line. One dislocation takes the defect.", "method": "Plane-wave PAW DFT in our DFT code, at 0 K, with no vibrations or spin–orbit coupling. Every run has a cutoff of 330 eV (the middle of its fade, and below the program's default for many elements) and Gaussian smearing of 0.01 eV. r²SCAN relaxed the structures, at its own lattice. The values in HSE06 and a dielectric-dependent r²SCAN hybrid (23.6% exact exchange, which is 1/ε∞ in r²SCAN) are single points on those. Each supercell's energy follows our DFT code's search for lower electronic states, magnetic ones included. The reference is a perfect supercell of 672 atoms with the same length along the line. Forces are under 0.02 eV/Å, at the k-point (¼, ¼, ¼). Charged cells have Kumagai and Oba's correction, with r²SCAN's static permittivity (a mean of 8.2), and the two cells are aligned by the potential at the atoms farthest from the cores. A charge counts only where our own test finds its carriers bound to the defect, and not spread through the cell or along a core. A carrier that only a hybrid's own relaxation would trap is missed.", "search": "At the core the learned potential PET-MAD made 62 relaxations, from unlike sites and from random leaps. At each charge of the main search another learned potential relaxed 42 starts. In 212 more in all, a neighbour had filled the vacancy. DFT relaxed 30 structures: the lowest of those and some sites picked for their strain or bonding, and at other charges its own lowest and some with a bond opened. The perfect crystal was searched likewise, with 8 in DFT.", "known_errors": "This kind of calculation missed its small check against measurements. In Si, r²SCAN binds neutral O 44% and neutral B 90% more strongly than measured, and neutral Au 53% more weakly, though measurements average over sites. A weaker check of sites, mostly against images of nitride alloys, passed with 9 of 10: in eight cases in GaN, AlN and diamond (four from one experiment) r²SCAN puts the solute on the observed side of the core, as its size alone would, and in GaN it picks the dislocation that gathers more Al, but not the one that gathers more Mg. Binding energies in other hosts, and the charge levels, are unchecked. In 15 repeats, a cell with 1.8 times the atoms changed r²SCAN's binding by 0.025 eV (3%) on average, and by up to 0.08 eV (20%) for a charged dopant in GaAs. In 5, a longer line changed it by 0.016 eV (1%) on average. In 29 random cases, two searches from different seeds, one twice as wide and neither with exchanges of atoms, gave main values within 0.05 eV in 25. For a vacancy and an interstitial in SiC they differed by 0.6 and 0.7 eV (19 and 66%). In 6 cases the energy at some charge differed by over 0.1 eV, so the other charges and the levels are less sure. On 67 bindings in 14 semiconductors, r²SCAN in VASP differed by 0.024 eV (2%) on average, and at most by 0.18 eV (43%), for Cu in InP. That leaves out five in which VASP ended in another spin state, and those in which it gave no value. In 58 tests of r²SCAN, PBEsol and RPBE on small cells, these settings gave forces within 0.5% of those at 600 eV with the default cores.", "doubts": ["Some of these results are doubtful; see the notes after them."], "charge": {"at_the_core": 1, "in_the_perfect_crystal": 1}, "binding_energy_eV": {"r²SCAN": 2.37, "HSE06": 2.35, "dielectric-dependent r²SCAN hybrid": 2.51}, "agreement": "All find attraction. They span 0.16 eV, or 7% of their mean size.", "by_charge": {"+3": {"r²SCAN at the core": "2 Al + 1 N at 2.01–2.31 Å from the defect's middle, 0.0 μB", "r²SCAN in the perfect crystal": "4 Al at 2.35–2.54 Å from the defect's middle, 0.0 μB", "binding_eV": {"r²SCAN": 4.2, "HSE06": 4.14}}, "+2": {"r²SCAN at the core": "2 Al at 1.76–2.04 Å from the defect's middle, 1.0 μB", "r²SCAN in the perfect crystal": "4 Al at 2.11–2.26 Å from the defect's middle, 1.0 μB", "binding_eV": {"r²SCAN": 3.71, "HSE06": 3.66}}, "+1": {"r²SCAN at the core": "2 Al at 1.63–1.89 Å from the defect's middle, 0.0 μB", "r²SCAN in the perfect crystal": "4 Al at 1.94–1.97 Å from the defect's middle, 0.0 μB", "binding_eV": {"r²SCAN": 2.37, "HSE06": 2.35}}, "0": {"r²SCAN at the core": "3 Al at 1.63–1.95 Å from the defect's middle, 1.0 μB", "r²SCAN in the perfect crystal": "4 Al at 1.86–1.91 Å from the defect's middle, 1.0 μB", "binding_eV": {"r²SCAN": 3.52, "HSE06": 3.47}}, "−1": {"r²SCAN at the core": "3 Al at 1.74–2.06 Å from the defect's middle, 0.0 μB", "r²SCAN in the perfect crystal": "4 Al at 1.77–1.89 Å from the defect's middle, 0.0 μB", "binding_eV": {"r²SCAN": 4.85, "HSE06": 4.83}}, "−2": {"r²SCAN at the core": "2 Al at 1.79–2.19 Å from the defect's middle, 1.0 μB, but not stable while the clean core is neutral, so the core itself may hold these carriers", "r²SCAN in the perfect crystal": "4 Al at 1.66–1.86 Å from the defect's middle, 1.0 μB"}, "−3": {"r²SCAN at the core": "1 Al at 1.77 Å from the defect's middle, 0.0 μB, but not stable while the clean core is neutral, so the core itself may hold these carriers", "r²SCAN in the perfect crystal": "4 Al at 1.43–1.87 Å from the defect's middle, 0.0 μB, and metastable, as freeing carriers to a band gains 0.52 eV"}}, "charge_levels": {"about": "Transitions between the charges that count, in eV above the perfect crystal's valence edge, so with no shallow, hydrogen-like ones. HSE06 has only the charges that r²SCAN makes stable in or near its gap, at the core or in the crystal. The core's are given only within the window in which the clean core stays neutral, as judged by the clean array's bands and by opening a bond to trap two carriers, with like trials of one. Here it's narrowed by a deeper trap, which separate runs found by relaxing a guest's charged form without the guest.", "r²SCAN": {"crystal's_gap": 4.91, "in_the_perfect_crystal": {"+3/+2": 0.15, "+2/+1": 0.39, "+1/0": 3.6, "0/−1": 4.27, "−1/−2": 4.64}, "window": [0.56, 3.09], "at_the_core": {"+3/+2": 0.64, "+2/+1": 1.72, "+1/0": 2.45, "0/−1": 2.95}, "binding_eV_with_the_Fermi_level_at_the_window's_ends": [3.61, 3.15]}, "HSE06": {"crystal's_gap": 5.59, "in_the_perfect_crystal": {"+3/+2": 0.79, "+2/+1": 0.89, "+1/0": 4.23, "0/−1": 4.75, "−1/−2": 5.45}, "window": [0.63, 3.72], "at_the_core": {"+3/+2": 1.28, "+2/+1": 2.2, "+1/0": 3.11, "0/−1": 3.38}, "binding_eV_with_the_Fermi_level_at_the_window's_ends": [4.14, 3.3]}}, "by_place": {"about": "r²SCAN's binding at each unlike place that it relaxed, with the charge +1 there and in the perfect crystal. It leaves out 2 where the defect didn't hold that charge or the other dislocation changed, which may be lower. ", "columns": ["x from the core's middle (Å)", "y", "the clean site's volume (% over the crystal's)", "nearest atoms", "binding (eV)"], "rows": [[1.3, -1.3, -3.2, "2 Al at 1.63–1.89 Å from the defect's middle", 2.37], [1.3, -1.3, -3.2, "3 Al at 1.69–1.99 Å from the defect's middle", 2.33], [0.0, 0.3, 16.3, "5 Al + 1 N at 2.21–2.75 Å from the defect's middle", 1.21], [11.7, -1.6, -0.8, "4 Al at 1.92–1.97 Å from the defect's middle", 0.02, "between the dislocations"]]}, "structures_in_r²SCAN": {"about": "Of the main states. Atoms are given in Å from the middle of the defect, with z along the line, and at the core y normal to {1-100}. The crystal's nearest neighbours are 1.89 Å apart.", "clean_core": {"period_ang": 4.98, "in_4.98_ang_of_line": {"rings_of_3_4_5_or_7_atoms": {"4": 2}, "atoms_without_their_four_usual_neighbours": {"Al bonded to 5 N": 1, "N bonded to 5 Al": 1}}, "shortest_and_longest_bonds_ang": {"Al–N": [1.82, 2.23]}, "least_and_greatest_bond_angle_deg": [71, 149]}, "at_the_core": {"ang_from_the_core's_middle": 1.8, "side": "the extra half-plane's (compressed)", "clean_site's_Voronoi_volume_percent_over_the_crystal's": -3.2, "clean_site's_neighbours": {"Al": 4}, "electron's_potential_energy_at_the_clean_site_over_the_far_atoms'_eV": 0.51, "nearest_atoms": "2 Al at 1.63–1.89 Å from the defect's middle", "ang_off_its_site": 0.09, "host_atoms_that_moved_over_0.3_bonds": 1, "moment_added_to_the_cell_muB": 0.0, "charge_correction_eV": 0.06, "atoms": ["Al -1.00 -1.07 0.72", "Al 1.44 -1.00 0.72", "N -2.29 0.11 0.11", "Al -1.59 1.81 0.70", "N 0.30 2.60 0.16", "Al 0.08 0.02 -2.72", "N 2.75 0.17 0.12", "Al -2.32 0.00 -1.75", "Al 2.18 1.89 0.70", "N -1.22 -1.22 -2.51", "N -1.22 -2.83 0.09", "N 1.57 -1.02 -2.45", "N -1.15 1.55 -2.45", "N -1.20 -1.16 2.63", "N 1.65 -2.76 0.09", "Al 0.38 2.67 -1.76", "N 1.63 -1.06 2.64", "Al 2.78 0.14 -1.76"]}, "in_the_perfect_crystal": {"nearest_atoms": "4 Al at 1.94–1.97 Å from the defect's middle", "ang_off_its_site": 0.0, "host_atoms_that_moved_over_0.3_bonds": 0, "moment_added_to_the_cell_muB": 0.0, "charge_correction_eV": 0.06, "atoms": ["Al 0.00 -1.84 0.61", "Al -1.60 0.92 0.61", "Al 1.60 0.92 0.61", "Al 0.00 0.00 -1.97", "N 1.55 0.90 -2.47", "N -1.55 0.90 -2.47", "N 0.00 -1.79 -2.47", "N -1.54 0.89 2.49", "N 0.00 -1.78 2.49", "N 1.54 0.89 2.49", "Al 0.00 0.00 3.09", "N -3.09 0.00 0.00", "N 1.54 2.68 0.00", "N -1.54 2.68 0.00", "N -1.55 -2.68 0.00", "N 3.10 0.00 0.00", "N 1.55 -2.68 0.00"]}}, "notes_on_the_results": {"doubts": ["At the main charge, a state 0.24 eV lower in r²SCAN was set aside, as the other dislocation's bonds had changed in it."]}, "run_times": ["r²SCAN relaxation of the host alone in the dipole's cell, with a search for lower electronic states, in our DFT code (680 atoms): 462 s on 16 vCPUs (AMD EPYC).", "a search of a defect's sites and shapes, with the learned potential PET-MAD, 2 runs (672 to 680 atoms): 268 to 317 s each on 16 vCPUs (AMD EPYC).", "r²SCAN relaxation of the defect in the dipole's cell, with a search for lower electronic states, in our DFT code, 14 runs (679 atoms): 826 to 3,443 s each on 16 vCPUs (AMD EPYC, Intel Xeon).", "relaxations with a learned potential, and not DFT, 27 runs (671 to 679 atoms): 6 to 31 s each on one shared H100.", "r²SCAN relaxation of the defect in the dipole's cell, with a search for lower electronic states, in our DFT code, 16 runs (679 atoms): 23 to 59 s each on one H100.", "HSE06 single point of the defect in the dipole's cell, with a search for lower electronic states, in our DFT code, 7 runs (679 atoms): 39 to 41 s each on one H100.", "HSE06 single point of the host alone in the dipole's cell, with a search for lower electronic states, in our DFT code (680 atoms): 38 s on one H200.", "r²SCAN relaxation of carriers that the clean core traps, in the dipole's cell, with a search for lower electronic states, in our DFT code, 4 runs (680 atoms): 784 to 5,592 s each on 16 vCPUs (AMD EPYC, Intel Xeon).", "r²SCAN relaxation of the host after the guest has left, in the dipole's cell, with a search for lower electronic states, in our DFT code (680 atoms): 2,333 s on 16 vCPUs (Intel Xeon).", "HSE06 single point of carriers that the clean core traps, in the dipole's cell, with a search for lower electronic states, in our DFT code (680 atoms): 1,411 s on 32 vCPUs (Intel Xeon).", "HSE06 single point of the host after the guest has left, in the dipole's cell, with a search for lower electronic states, in our DFT code (680 atoms): 1,830 s on 32 vCPUs (Intel Xeon).", "dielectric-dependent r²SCAN hybrid single point of the defect in the dipole's cell, with a search for lower electronic states, in our DFT code (679 atoms): 55 s on one H100.", "dielectric-dependent r²SCAN hybrid single point of the host alone in the dipole's cell, with a search for lower electronic states, in our DFT code (680 atoms): 60 s on one H200.", "r²SCAN relaxation of the host alone in the perfect supercell, with a search for lower electronic states, in our DFT code (672 atoms): 371 s on 16 vCPUs (AMD EPYC).", "r²SCAN relaxation of the defect in the perfect supercell, with a search for lower electronic states, in our DFT code, 8 runs (671 atoms): 491 to 3,410 s each on 16 vCPUs (AMD EPYC, Intel Xeon).", "HSE06 single point of the defect in the perfect supercell, with a search for lower electronic states, in our DFT code, 7 runs (671 atoms): 38 to 46 s each on one H100.", "HSE06 single point of the host alone in the perfect supercell, with a search for lower electronic states, in our DFT code (672 atoms): 45 s on one H200.", "dielectric-dependent r²SCAN hybrid single point of the defect in the perfect supercell, with a search for lower electronic states, in our DFT code (671 atoms): 52 s on one H100.", "dielectric-dependent r²SCAN hybrid single point of the host alone in the perfect supercell, with a search for lower electronic states, in our DFT code (672 atoms): 54 s on one H200."]}